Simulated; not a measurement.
{"series": "Core levels after adsorption of AsH3 on bare oxides", "what_changes": "the oxide", "about": "These values are gathered from the members' own records, and the series may have further members that aren't given here. A pair of members is compared in the methods that have both. The methods disagree on it if two put it in opposite orders, each by more than any stated margin, and it's otherwise too close to tell if one is within that margin. Signs are counted likewise. A percentage is null where the mean size is within the margin. Agreement between methods doesn't show that they're right.", "quantities": [{"quantity": "As 3d5/2 binding energy from the clean face's vacuum level, in eV", "methods_and_checks": ["Plane-wave PAW DFT in VASP 6.6.1, as the difference of total energies with and without a core hole, corrected on a surface for the hole's periodic images. Each functional takes the same structure, which r²SCAN+rVV10 in our DFT code relaxed, mostly from a learned potential's proposal. Each element's binding energies are tied to one measured line, so the functionals' agreement on their size shows little, and it's their changes between members that test them. The runs have a frozen core, and on our test molecules r²SCAN's 2p shifts of Al, Si, P and S were on average 6 to 7% larger than all-electron PySCF's, by up to 0.6 eV, and some metals' were off by as large a share or more. A small shift whose initial- and final-state parts nearly cancel can be off by a larger one. A member with unlike atoms of an element gives the sort that its note names. Unless the quantity names an element, that atom can be of another element from one member to the next, as the one that binds comes first. Outside metals each face has its own zero, its vacuum level, so a change of binding energy between faces includes that of their potentials, and spectra wouldn't show it as it stands. Members can differ in their site and coverage, and their own records have the known errors."], "members": [{"member": "bare α-Al₂O₃(0001)", "note": "3d5/2 of As in AsH3, bonded to 3 H, and to Al of the surface; its sort is unchecked against measurements", "r²SCAN": 49.48, "HSE06": 49.54, "PBEsol": 49.35}, {"member": "bare anatase TiO₂(101)", "note": "3d5/2 of As in AsH3, bonded to 3 H, and to Ti of the surface; its sort is unchecked against measurements", "r²SCAN": 48.52, "HSE06": 48.6, "PBEsol": 48.4}, {"member": "bare monoclinic ZrO₂(-111)", "note": "3d5/2 of As in AsH3, bonded to 3 H, and to Zr of the surface; its sort is unchecked against measurements", "r²SCAN": 48.41, "HSE06": 48.47, "PBEsol": 48.3}, {"member": "bare monoclinic HfO₂(-111)", "note": "3d5/2 of As in AsH3, bonded to 3 H, and to Hf of the surface; its sort is unchecked against measurements", "r²SCAN": 48.55, "HSE06": 48.6, "PBEsol": 48.44}], "agreement": {"margin": 0.1, "all methods": {"on_each_member's_sign": {"agree": 4, "disagree": 0}, "on_each_pair's_order": {"agree": 4, "disagree": 0, "too_close_to_tell": 2}}, "HSE06 against r²SCAN": {"on_each_member's_sign": {"agree": 4, "disagree": 0}, "on_each_pair's_order": {"agree": 5, "disagree": 0, "too_close_to_tell": 1}, "mean_difference": 0.0625, "mean_absolute_difference_as_percent_of_the_mean_size": 0.1, "mean_absolute_difference_in_changes_between_members_as_percent_of_their_mean_size": 2.8}, "PBEsol against r²SCAN": {"on_each_member's_sign": {"agree": 4, "disagree": 0}, "on_each_pair's_order": {"agree": 4, "disagree": 0, "too_close_to_tell": 2}, "mean_difference": -0.117, "mean_absolute_difference_as_percent_of_the_mean_size": 0.2, "mean_absolute_difference_in_changes_between_members_as_percent_of_their_mean_size": 2.2}}}, {"quantity": "shift from free AsH3's As bonded to 3 H, in eV", "methods_and_checks": ["Plane-wave PAW DFT in VASP 6.6.1, as the difference of total energies with and without a core hole, corrected on a surface for the hole's periodic images. Each functional takes the same structure, which r²SCAN+rVV10 in our DFT code relaxed, mostly from a learned potential's proposal. Each element's binding energies are tied to one measured line, so the functionals' agreement on their size shows little, and it's their changes between members that test them. The runs have a frozen core, and on our test molecules r²SCAN's 2p shifts of Al, Si, P and S were on average 6 to 7% larger than all-electron PySCF's, by up to 0.6 eV, and some metals' were off by as large a share or more. A small shift whose initial- and final-state parts nearly cancel can be off by a larger one. A member with unlike atoms of an element gives the sort that its note names. Unless the quantity names an element, that atom can be of another element from one member to the next, as the one that binds comes first. Outside metals each face has its own zero, its vacuum level, so a change of binding energy between faces includes that of their potentials, and spectra wouldn't show it as it stands. Members can differ in their site and coverage, and their own records have the known errors."], "members": [{"member": "bare α-Al₂O₃(0001)", "note": "3d5/2 of As in AsH3, bonded to 3 H, and to Al of the surface; counted from free AsH3's As bonded to 3 H; its sort is unchecked against measurements", "r²SCAN": 0.54, "HSE06": 0.59, "PBEsol": 0.45}, {"member": "bare anatase TiO₂(101)", "note": "3d5/2 of As in AsH3, bonded to 3 H, and to Ti of the surface; counted from free AsH3's As bonded to 3 H; its sort is unchecked against measurements", "r²SCAN": -0.43, "HSE06": -0.34, "PBEsol": -0.5}, {"member": "bare monoclinic ZrO₂(-111)", "note": "3d5/2 of As in AsH3, bonded to 3 H, and to Zr of the surface; counted from free AsH3's As bonded to 3 H; its sort is unchecked against measurements", "r²SCAN": -0.54, "HSE06": -0.48, "PBEsol": -0.6}, {"member": "bare monoclinic HfO₂(-111)", "note": "3d5/2 of As in AsH3, bonded to 3 H, and to Hf of the surface; counted from free AsH3's As bonded to 3 H; its sort is unchecked against measurements", "r²SCAN": -0.4, "HSE06": -0.34, "PBEsol": -0.46}], "agreement": {"margin": 0.1, "all methods": {"on_each_member's_sign": {"agree": 4, "disagree": 0}, "on_each_pair's_order": {"agree": 4, "disagree": 0, "too_close_to_tell": 2}}, "HSE06 against r²SCAN": {"on_each_member's_sign": {"agree": 4, "disagree": 0}, "on_each_pair's_order": {"agree": 5, "disagree": 0, "too_close_to_tell": 1}, "mean_difference": 0.065, "mean_absolute_difference_as_percent_of_the_mean_size": 13.6, "mean_absolute_difference_in_changes_between_members_as_percent_of_their_mean_size": 3.7}, "PBEsol against r²SCAN": {"on_each_member's_sign": {"agree": 4, "disagree": 0}, "on_each_pair's_order": {"agree": 4, "disagree": 0, "too_close_to_tell": 2}, "mean_difference": -0.07, "mean_absolute_difference_as_percent_of_the_mean_size": 14.7, "mean_absolute_difference_in_changes_between_members_as_percent_of_their_mean_size": 3.1}}}, {"quantity": "shift from the substrate's own line, of a surface atom that the species has changed, in eV", "methods_and_checks": ["Plane-wave PAW DFT in VASP 6.6.1, as the difference of total energies with and without a core hole, corrected on a surface for the hole's periodic images. Each functional takes the same structure, which r²SCAN+rVV10 in our DFT code relaxed, mostly from a learned potential's proposal. Each element's binding energies are tied to one measured line, so the functionals' agreement on their size shows little, and it's their changes between members that test them. The runs have a frozen core, and on our test molecules r²SCAN's 2p shifts of Al, Si, P and S were on average 6 to 7% larger than all-electron PySCF's, by up to 0.6 eV, and some metals' were off by as large a share or more. A small shift whose initial- and final-state parts nearly cancel can be off by a larger one. A member with unlike atoms of an element gives the sort that its note names. Unless the quantity names an element, that atom can be of another element from one member to the next, as the one that binds comes first. Outside metals each face has its own zero, its vacuum level, so a change of binding energy between faces includes that of their potentials, and spectra wouldn't show it as it stands. Members can differ in their site and coverage, and their own records have the known errors."], "members": [{"member": "bare α-Al₂O₃(0001)", "note": "2p3/2 of surface Al bonded to 3 O, and to As of the species; its sort is unchecked against measurements", "r²SCAN": -0.19, "HSE06": -0.14, "PBEsol": -0.07}, {"member": "bare anatase TiO₂(101)", "note": "2p3/2 of surface Ti bonded to 5 O, and to As of the species; its sort is unchecked against measurements", "r²SCAN": -0.11, "HSE06": -0.19, "PBEsol": -0.1}, {"member": "bare monoclinic ZrO₂(-111)", "note": "3d5/2 of surface Zr bonded to 6 O, and to As of the species; its sort is unchecked against measurements", "r²SCAN": 0.13, "HSE06": 0.13, "PBEsol": 0.11}, {"member": "bare monoclinic HfO₂(-111)", "note": "4f7/2 of surface Hf bonded to 6 O, and to As of the species; its sort is unchecked against measurements", "r²SCAN": 0.2, "HSE06": 0.21, "PBEsol": 0.18}], "agreement": {"margin": 0.1, "all methods": {"on_each_member's_sign": {"agree": 2, "disagree": 0, "too_close_to_tell": 2}, "on_each_pair's_order": {"agree": 4, "disagree": 0, "too_close_to_tell": 2}}, "HSE06 against r²SCAN": {"on_each_member's_sign": {"agree": 4, "disagree": 0}, "on_each_pair's_order": {"agree": 4, "disagree": 0, "too_close_to_tell": 2}, "mean_difference": -0.005, "mean_absolute_difference_as_percent_of_the_mean_size": 22.2, "mean_absolute_difference_in_changes_between_members_as_percent_of_their_mean_size": 28.4}, "PBEsol against r²SCAN": {"on_each_member's_sign": {"agree": 2, "disagree": 0, "too_close_to_tell": 2}, "on_each_pair's_order": {"agree": 4, "disagree": 0, "too_close_to_tell": 2}, "mean_difference": 0.0225, "mean_absolute_difference_as_percent_of_the_mean_size": 27.0, "mean_absolute_difference_in_changes_between_members_as_percent_of_their_mean_size": 31.9}}}]}